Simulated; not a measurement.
{"formula": "LaMg9Pt2", "space_group": "I4_1/amd", "property": "electric field gradients and quadrupole couplings", "method": {"name": "r²SCAN", "program": "dft", "known_error": "These runs use's own PAW data, which differ from the ground state's."}, "notes": ["The gradients are for atoms at rest. Vzz is the tensor's principal value of largest size. A coupling is the size of eQVzz/h, for the isotope's tabulated quadrupole moment Q (Stone, IAEA, INDC(NDS)-0833, 2021). A site's number counts its element's sites in the structure's order.", "Spin–orbit coupling is left out, which can move the gradients at and beside Pt. In our tests it moved some heavy elements' by next to nothing, and Bi's in Bi₂Se₃ by over half.", "We haven't compared a gradient at Pt with measurement, so the known error doesn't cover it."], "caution": "Some of these results are doubtful; see the notes after them.", "structure": {"origin_choice": 2, "cell": {"a": 11.637, "c": 7.535}, "sites": [["La", "4a", 0, 0.75, 0.125], ["Mg", "4b", 0, 0.25, 0.375], ["Mg", "32i", 0.1225, 0.0521, 0.1935], ["Pt", "8d", 0, 0, 0.5]], "relaxed_in": "r²SCAN", "starting_structure": "a calculated one from the Alexandria database"}, "values": {"sites": {"La": {"Vzz_1e21_V_per_m2": -2.83, "asymmetry": 0.0, "isotope": "139La", "quadrupole_coupling_size_MHz": 14.1, "highest_NQR_line_MHz": 3.02}, "Mg1": {"Vzz_1e21_V_per_m2": 0.71, "asymmetry": 0.0, "isotope": "25Mg", "quadrupole_coupling_size_MHz": 3.41, "highest_NQR_line_MHz": 1.02}, "Mg2": {"Vzz_1e21_V_per_m2": -0.99, "asymmetry": 0.99, "isotope": "25Mg", "quadrupole_coupling_size_MHz": 4.76, "highest_NQR_line_MHz": 1.26}, "Pt": {"Vzz_1e21_V_per_m2": 4.42, "asymmetry": 0.95, "Vzz_axis": "towards a neighbouring Mg"}}}, "ground_state": {"method": "r²SCAN", "program": "dft", "energy_above_hull_meV_per_atom": 44, "magnetic_order": "none"}, "notes_on_the_results": {"notes": ["By Löwdin's projections in the DFT code, Pt's d orbitals hold 9.48 electrons, and dxy + dx²−y² − (dxz + dyz)/2 − dz² is 0.00, with z along the axis of Vzz. These counts move charge from anions to cations, so they compare only between sites with like neighbours, and to about 0.03 electron. A positive imbalance makes Vzz more positive, but uneven p orbitals, which aren't counted, often outweigh it.", "The gradient at Pt is what is left of large parts that cancel.", "At La, Mg1 and Mg2, a coarser mesh of k-points may change the gradient by up to a quarter, or by 0.04 × 10²¹ V/m² where it is small.", "Where the asymmetry is near 1, Vzz's sign and axis say little."]}, "run_times": {"this_property": ["r²SCAN single point with electric field gradients (24 atoms, 360 k-points): 3.4 min on 4 vCPUs (Intel Xeon).", "r²SCAN single point with electric field gradients on a coarser k-mesh as a check (24 atoms, 180 k-points): 2.8 min on 4 vCPUs (Intel Xeon).", "r²SCAN single point (24 atoms, 180 k-points): 30 s on 16 vCPUs (Intel Xeon).", "Together these used 32 vCPU-minutes."]}}